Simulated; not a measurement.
{"material": "P-3m1 ZrTe₂(0001) on P6₃/mmc Nb₄AlC₃(0001)", "family": "joints between two conductors", "design": {"substrate": "Nb4AlC3", "film": "ZrTe2", "fit": 1}, "method": "One abrupt interface between two stoichiometric slabs in vacuum, at 0 K, with the film strained to the substrate. Indices are on the axes of each space group's standard setting. Each crystal was relaxed beforehand in r²SCAN+rVV10 in VASP. The learned potential PET-MAD ranked its faces and endings, and with D3 chose the arrangement, and but for magnetic metals and some other magnets set the film's thinning and inner displacements and each slab's far face, which DFT holds as they are. r²SCAN+rVV10 in our DFT code (PAW, 480 eV, dipole correction) relaxed up to 6 Å on each side of the interface, and the same atoms of each slab alone, for up to three pairs of endings. The values are those of the pair with the highest work of separation less the cost of its two cuts, which is the potential's less what the bare slabs gain in DFT.", "check_against_measurements": {"summary": "The works were compared with published values for 30 pairs. The 6 pairs of solid elements, whose values rest on estimated surface energies, were 0.27 J/m² off (root mean square), but the 24 of a metal on a carbide, nitride or boride, mostly measured as liquid drops and then raised by 28% (the median by which the solid metals' calculated surface energies exceed their liquids' measured surface tensions), were 1.3 J/m² too high on average, and their differences hardly beat predicting none (1.15 against 1.26 J/m²). The work functions of 41 faces, nearly all of elements, were 0.31 eV off, and 0.11 eV too low on average. Works between other compounds, and the distance, are unchecked. About a fifth of the library was added after this comparison: most of its magnets, ordered alloys and semimetals, every crystal of over 24 atoms, and those with Pr, Nd or a noble gas.", "properties": {"work of separation": {"bar": "missed, with an error in a change of 1.18 J/m², against a bar of 0.45 and 1.44 for predicting no change", "least_change_taken_as_resolved": "1.45 J/m²"}, "contact potential": {"bar": "missed, with an error in a change of 0.41 eV, against a bar of 0.30 and 0.82 for predicting no change", "least_change_taken_as_resolved": "0.45 eV"}}}, "warnings": ["Nothing tests how far the two crystals would react in time, or whether this interface could be grown. Other faces, endings or oxygen contents can give very different values."], "caution": "Some of these results are doubtful; see the notes after them.", "substrate": {"formula": "Nb4AlC3", "space_group": "P6_3/mmc", "lattice_lengths_A": [3.135, 3.135, 24.262], "face": "(0001)", "cells_in_the_ending": 1, "outer_planes_before_relaxing": "Nb, C at 1.2 Å, Nb at 2.5 Å", "on_the_relaxed_bare_face": "each element's outermost atom lies at a depth of 0.0 Å for Nb, 1.1 Å for C and 9.8 Å for Al", "bare_work_function_eV": 4.6}, "film": {"formula": "ZrTe2", "space_group": "P-3m1", "lattice_lengths_A": [3.989, 3.989, 6.779], "face": "(0001)", "cells_in_the_ending": 1, "outer_planes_before_relaxing": "Te, Zr at 1.8 Å", "on_the_relaxed_bare_face": "each element's outermost atom lies at a depth of 0.0 Å for Te and 1.7 Å for Zr", "note": "The lattice lengths are the unstrained crystal's, and the bare levels the strained film's.", "bare_work_function_eV": 5.13}, "fit": "4 cells of ZrTe₂(0001) on 7 of Nb₄AlC₃(0001), with [2-1-10] along [5-4-10], in 59.6 Å² and 80 atoms; the film is strained by +4.0% and +4.0% in the plane and −3.6% along its normal", "values": {"work_of_separation_J_per_m2": 1.71, "shortest_distance_across_A": 2.77, "contact_potential_eV": 0.53}, "standard_errors": {"contact_potential_eV": 0.14}, "definitions": {"work_of_separation_J_per_m2": "The energy to part the interface into two relaxed slabs, with the film still strained.", "shortest_distance_across_A": "The shortest distance between an atom of the substrate and one of the film.", "contact_potential_eV": "The film's work function less the substrate's, on the bare faces that join.", "standard_errors": "Rough allowances for tied endings, a field in a slab, charge in r²SCAN's bands or a semimetal's gap on the k-mesh. They aren't statistical, and leave out the method's own error."}, "search": ["the learned potential PET-MAD, with D3's dispersion, relaxed 32 placings of 2 pairs of endings, and has a work of separation of 1.98 J/m² for this one", "Nb₄AlC₃ ends, before relaxing and in one cell of its face, in Nb, C at 1.2 Å, Nb at 2.5 Å", "ZrTe₂ ends, before relaxing and in one cell of its face, in Te, Zr at 1.8 Å"], "other_endings": ["in the same DFT with Nb₄AlC₃ ending in Al, Nb at 2.3 Å, which ranks 0.71 J/m² behind: contact potential +0.84 eV and work of separation 0.99 J/m², with a bare work function of 4.28 eV for Nb₄AlC₃ and Te–Al nearest across (its joined cell's furthest atom, of Te, moved 0.21 Å)"], "bonding": "shortest distance across 2.77 Å (Te–Nb, the film's atom first); contacts within 1.17 times their covalent radii and 0.7 Å of both atoms' shortest: Te–Nb 20.1 per nm² at 2.77–3.42 Å", "structure": {"cell_A": [[-1.568, 8.146, 0.0], [-6.271, -5.43, 0.0], [0.0, 0.0, 35.84]], "symbols": "Al Nb C Nb C Nb C Nb Al Nb C Nb C Nb C Nb Al Nb C Nb C Nb C Nb Al Nb C Nb C Nb C Nb Al Nb C Nb C Nb C Nb Al Nb C Nb C Nb C Nb Al Nb C Nb C Nb C Nb Te Zr Te Te Zr Te Te Zr Te Te Zr Te Te Zr Te Te Zr Te Te Zr Te Te Zr Te", "substrate_atoms": 56, "positions_from_the_learned_potential_A": [[-3.13, -1.81, 7.04], [-4.71, -2.71, 9.25], [-4.7, -0.91, 10.43], [-3.14, -1.81, 11.73], [-4.7, -2.72, 13.04], [-4.7, -0.93, 14.4], [-3.11, -1.82, 15.74], [-4.7, -2.71, 16.87], [-4.7, 0.9, 7.04], [-6.27, 0.0, 9.25], [-6.27, 1.81, 10.43], [-4.71, 0.91, 11.73], [-6.27, -0.0, 13.07], [-6.29, 1.81, 14.42], [-4.69, 0.87, 15.68], [-6.23, 0.05, 16.92], [-1.56, 0.9, 7.04], [-3.14, 0.0, 9.25], [-3.14, 1.81, 10.43], [-1.57, 0.91, 11.73], [-3.13, -0.01, 13.06], [-3.14, 1.81, 14.37], [-1.55, 0.94, 15.67], [-3.1, 0.01, 16.82], [-3.13, 3.62, 7.04], [-4.71, 2.72, 9.25], [-4.7, 4.53, 10.43], [-3.14, 3.62, 11.73], [-4.71, 2.72, 13.06], [-4.73, 4.55, 14.4], [-3.18, 3.63, 15.67], [-4.71, 2.68, 16.82], [-6.27, 3.62, 7.04], [-0.0, 0.0, 9.25], [-6.27, -3.62, 10.43], [-6.27, 3.62, 11.73], [-6.27, -5.43, 13.07], [-6.24, -3.6, 14.4], [-6.29, 3.6, 15.74], [-0.07, 0.01, 16.92], [-6.27, -1.81, 7.04], [-1.57, 2.72, 9.25], [-1.57, 4.53, 10.43], [-6.27, -1.81, 11.73], [-1.56, 2.72, 13.06], [-1.57, 4.55, 14.42], [-6.28, -1.78, 15.74], [-1.6, 2.74, 16.82], [-1.56, 6.33, 7.04], [-3.14, 5.43, 9.25], [-1.57, -0.91, 10.43], [-1.57, 6.34, 11.73], [-3.14, 5.43, 13.07], [-1.55, -0.92, 14.42], [-1.57, 6.34, 15.74], [-3.11, 5.37, 16.92], [-3.12, 1.81, 28.8], [-5.48, 1.35, 27.11], [-4.69, 3.63, 25.42], [-3.13, 1.82, 22.29], [-5.23, 1.66, 20.38], [-4.69, 4.18, 19.11], [-3.91, 5.89, 28.8], [-4.7, -2.72, 27.11], [-3.91, -0.44, 25.42], [-3.68, 5.89, 22.19], [-4.7, -2.71, 21.26], [-4.42, -0.7, 19.11], [-6.26, -0.9, 28.8], [-2.34, 4.07, 27.11], [-1.56, 6.34, 25.42], [-6.39, -0.7, 22.2], [-2.23, 3.7, 20.35], [-1.57, 6.35, 19.17], [-7.04, 3.17, 28.8], [-1.56, -0.0, 27.11], [-0.77, 2.27, 25.42], [-7.18, 2.98, 22.2], [-1.96, 0.1, 20.34], [-6.58, -3.45, 19.11]], "relaxed_positions_A": [[-3.13, -1.81, 7.04], [-4.71, -2.71, 9.25], [-4.7, -0.91, 10.43], [-3.14, -1.81, 11.73], [-4.7, -2.72, 13.05], [-4.71, -0.91, 14.39], [-3.12, -1.82, 15.72], [-4.69, -2.71, 16.88], [-4.7, 0.9, 7.04], [-6.27, 0.0, 9.25], [-6.27, 1.81, 10.43], [-4.71, 0.91, 11.73], [-6.27, 0.0, 13.06], [-6.27, 1.81, 14.4], [-4.7, 0.9, 15.68], [-6.24, 0.04, 16.87], [-1.56, 0.9, 7.04], [-3.14, 0.0, 9.25], [-3.14, 1.81, 10.43], [-1.57, 0.91, 11.73], [-3.14, -0.01, 13.05], [-3.13, 1.81, 14.38], [-1.56, 0.92, 15.68], [-3.13, -0.01, 16.8], [-3.13, 3.62, 7.04], [-4.71, 2.72, 9.25], [-4.7, 4.53, 10.43], [-3.14, 3.62, 11.73], [-4.71, 2.72, 13.05], [-4.71, 4.54, 14.39], [-3.14, 3.62, 15.68], [-4.7, 2.72, 16.8], [-6.27, 3.62, 7.04], [-0.0, 0.0, 9.25], [-6.27, -3.62, 10.43], [-6.27, 3.62, 11.73], [-6.27, -5.43, 13.06], [-6.26, -3.61, 14.4], [-6.28, 3.62, 15.72], [-0.04, -0.01, 16.88], [-6.27, -1.81, 7.04], [-1.57, 2.72, 9.25], [-1.57, 4.53, 10.43], [-6.27, -1.81, 11.73], [-1.56, 2.72, 13.05], [-1.57, 4.53, 14.4], [-6.26, -1.79, 15.73], [-1.56, 2.72, 16.81], [-1.56, 6.33, 7.04], [-3.14, 5.43, 9.25], [-1.57, -0.91, 10.43], [-1.57, 6.34, 11.73], [-3.13, 5.43, 13.06], [-1.56, -0.9, 14.4], [-1.56, 6.34, 15.7], [-3.11, 5.39, 16.87], [-3.16, 1.81, 29.28], [-5.52, 1.35, 27.59], [-4.73, 3.63, 25.9], [-3.16, 1.81, 22.74], [-5.39, 1.42, 20.97], [-4.83, 3.79, 19.35], [-3.95, 5.88, 29.28], [-4.73, -2.72, 27.59], [-3.95, -0.45, 25.9], [-3.82, 5.86, 22.68], [-4.71, -2.72, 21.26], [-4.07, -0.6, 19.35], [-6.3, -0.9, 29.28], [-2.38, 4.07, 27.59], [-1.59, 6.34, 25.9], [-6.37, -0.81, 22.64], [-2.4, 3.92, 20.92], [-1.6, 6.34, 19.23], [-7.08, 3.17, 29.28], [-1.6, -0.01, 27.59], [-0.81, 2.27, 25.9], [-7.14, 3.1, 22.7], [-1.72, 0.05, 20.99], [-6.88, -3.26, 19.36]], "largest_force_eV_per_A": 0.078}, "notes_on_the_results": {"warnings": ["ZrTe₂ has few states at its Fermi level, which its faces, strain or doping can therefore move, and it's calculated without spin–orbit coupling. On this k-mesh its slab shows a gap of 0.28 eV, within which that level is unsure, and the standard errors allow half of it."]}, "run_times": ["structure search with the learned potential PET-MAD and D3 (80 atoms): 161 s on 16 vCPUs (AMD EPYC).", "r²SCAN+rVV10 relaxation of a slab in our DFT code, 5 runs (24 to 80 atoms): 26 to 415 s each on 16 vCPUs (AMD EPYC, Intel Xeon).", "r²SCAN+rVV10 single point of a slab in our DFT code, 2 runs (80 atoms): 134 to 159 s each on 60 vCPUs (AMD EPYC).", "r²SCAN+rVV10 single point of a slab in our DFT code, 3 runs (24 to 56 atoms): 35 to 98 s each on 16 vCPUs (AMD EPYC)."]}